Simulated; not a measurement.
{"formula": "Zn4Se3S", "space_group": "R3m", "property": "point defect", "of": {"defect": "S on Zn's site", "site": ["Zn", "3a", 0, 0, 0]}, "method": {"name": "r²SCAN supercell at one k-point, searched from several starting structures in PBEsol, corrected for its size, and set against HSE06's band edges", "program": "VASP 6.6.1, with our DFT code for the band edges and the permittivity, and pydefect 0.10.1 for the correction", "known_error": "This sort of defect wasn't checked systematically, but donors' levels deeper than 0.1 eV were 0.4 eV from measured ones on average, and anion vacancies' 0.6 eV; formation energies were 0.5 eV off for Schottky and Frenkel pairs, nearly all in halides, and a like calculation of neutral oxygen vacancies was 0.8 eV off."}, "notes": ["The remaining notes are on the crystal's structure and ground state.", "The gap in r²SCAN is typically 20 to 30% too narrow, by our tests."], "structure": {"cell": {"a": 3.957, "c": 38.791}, "sites": [["Zn", "3a", 0, 0, 0], ["Zn", "3a", 0, 0, 0.2482], ["Zn", "3a", 0, 0, 0.4966], ["Zn", "3a", 0, 0, 0.7448], ["Se", "3a", 0, 0, 0.3114], ["Se", "3a", 0, 0, 0.5598], ["Se", "3a", 0, 0, 0.8081], ["S", "3a", 0, 0, 0.0602]], "relaxed_in": "r²SCAN", "starting_structure": "a calculated one from the Alexandria database"}, "values": {"host_band_gap_eV": 2.47, "stable_charges": [1, 0, -2], "transition_levels": [{"charges": "+1/0", "above_valence_band_eV": 0.38, "below_conduction_band_eV": 2.09}, {"charges": "0/-2", "above_valence_band_eV": 1.43, "below_conduction_band_eV": 1.04}], "formation_energy_with_fermi_level_at_valence_band_top_eV": {"+2": 2.15, "+1": 2.14, "0": 2.52, "-1": 4.24, "-2": 5.39}, "formation_energy_with_fermi_level_in_mid_gap_eV": 2.52, "growth_for_these_energies": {"favours_the_defect": "most", "chemical_potentials_from_elements_at_0_K_eV": {"S": -0.26, "Zn": -1.7}, "in_equilibrium_with": ["the phases into which the crystal would decompose, in its place", "elemental Se", "solid ZnS from the Materials Project", "solid ZnSe from the Materials Project"]}, "opposite_growth": {"chemical_potentials_from_elements_at_0_K_eV": {"S": -1.96, "Zn": 0.0}, "in_equilibrium_with": ["the phases into which the crystal would decompose, in its place", "elemental Zn", "solid ZnS from the Materials Project"], "adds_to_formation_energy_eV": 3.4}, "unpaired_electrons": {"+1": 1, "0": 0, "-2": 0}, "capture_of_a_carrier": {"charge_before": -1, "captures": "electron", "zero_phonon_line_eV": 1.32, "relaxation_energy_eV": 1.7, "mean_phonon_energy_meV": null, "huang_rhys_factor": null, "classical_barrier_to_nonradiative_capture_eV": null, "emission_peak_if_radiative_eV": null, "emission_width_at_300_K_eV": null}}, "ground_state": {"method": "r²SCAN", "program": "our DFT code", "energy_above_hull_meV_per_atom": 9, "magnetic_order": "none"}, "notes_on_the_results": {"notes": ["Charges from +4 to −2 were calculated, in a supercell of 56 atoms whose images lie 10.5 Å apart. There, at one mean-value k-point, away from Γ, VASP relaxed 25 defect structures with PBEsol, and then, with r²SCAN, the best at each charge that the defect held. A relaxation stops, often at its first step in the second functional, once it is predicted to gain under 4 meV more in the first or 8 meV in the second, and that gain is counted. One that runs out of steps may have up to 50 meV left. The size correction (after Kumagai and Oba) uses a static permittivity of 9.2 to 9.3 by axis. Of three sites it is on the one that is lowest at a charge of +4, by 0.36 and 0.44 eV in PBEsol. Its other charges were started only there, and on another site its levels may differ. Of the four sites that Zn has, only three were calculated.", "Aligned by the mean electrostatic potential, HSE06's valence-band top lies 0.35 eV below r²SCAN's, and its conduction-band bottom 0.22 eV above r²SCAN's, whose gap is 1.91 eV with the supercell's settings. Unless it is said below, a deep level stays put while those edges move, so its depth changes by that edge's shift.", "The level (0/−2) takes more than one electron at once (negative U), and there the charge −1 lies 0.28 eV higher.", "At a charge of +1, with one unpaired electron and 72% of the atoms' spin on one Se and one S, it has 1 S at 2.25 Å and 2 Se at 2.44 to 2.57 Å, where Zn had 1 S at 2.33 Å and 3 Se at 2.44 Å (of which 1 Se is now 2.98 Å away), and lies 0.5 Å off the site. At a charge of 0, it has 3 Se at 2.43 to 2.49 Å, where Zn had 1 S at 2.33 Å and 3 Se at 2.44 Å (of which 1 S is now 3.25 Å away), and lies 0.9 Å off the site. At a charge of −2, it has 1 S at 2.10 Å and 2 Zn at 2.35 Å, where Zn had 1 S at 2.33 Å and 3 Se at 2.44 Å (of which 3 Se are now 3.14 to 3.68 Å away), and lies 2.0 Å off the site, and one S atom has moved 1.3 Å away from the defect's site.", "These energies put the crystal 9 meV per atom above its competing phases of other formulas, which is within the functional's error, so it is taken as level with them, which narrows the chemical potentials' range or fixes them.", "At a charge of −1 the defect can capture an electron from the conduction-band bottom, which frees 1.32 eV. The atoms then rearrange, by 19.9 amu^½ Å in mass-weighted distance, and give 1.70 eV to phonons, which is more than that, so it gives off no light. Of that relaxation, 0.18 eV is the correction for the cell's size, mostly for the ions' polarisation beyond it. The motion and its forces are only those within the cell. An atom moves by 1.5 Å or more, so that distance is too long if a like site lies nearer. By the forces that set off that motion, the phonons' mean energy is 15 meV, and so the Huang–Rhys factor is 112. The two states' parabolas cross 0.02 eV up, which is the classical barrier to capture without light. Any error in HSE06's gap passes into these energies. This capture is at the level (−1/−2), 1.15 eV above the valence-band top and 1.32 eV below the conduction-band bottom. That isn't among the levels above, since the state at a charge of −1 misses being stable by 0.28 eV where it comes nearest. In that state, with one unpaired electron and 54% of the atoms' spin on one S, it has 2 Se at 2.33 to 2.49 Å, where Zn had 1 S at 2.33 Å and 3 Se at 2.44 Å (of which 1 Se is now 2.93 Å away and 1 S is now 3.33 Å away), and lies 1.1 Å off the site. One pair of parabolas doesn't describe so long a move, so the phonons' energy, the Huang–Rhys factor and the barrier can't be trusted. In our tests in GaN, this method's emission peaks were 0.15 to 0.9 eV too low.", "At a charge of −2 it has moved so far that it is really an interstitial beside a vacancy. Only the nearest neighbours are listed, so longer bonds may be left out. HSE06 often makes so wide a gap too narrow, by a few tenths of an eV or, in the widest, by over 2 eV, so levels may lie further from one edge or both than is given, and one just inside the true gap may be missed. The edges' error also passes into the formation energies of charged states, and of those with a shallow or localised carrier."]}, "run_times": {"this_property": ["Our DFT code, r²SCAN single point (8 atoms, 64 k-points): 6 s on 4 vCPUs (Intel Xeon Platinum 8488C).", "Our DFT code, HSE06 single point (8 atoms, 64 k-points): 29 s on 16 vCPUs (AMD EPYC).", "Our DFT code, r²SCAN single point with band energies (8 atoms, 121 k-points, bands at 4 k-points): 11 s on 4 vCPUs (Intel Xeon Platinum 8488C).", "Our DFT code, r²SCAN DFPT Γ-point phonons, permittivity and Born charges with their ground state (8 atoms, 100 k-points, further k-points of its own for the field's response): 3.2 min on 4 vCPUs (AMD EPYC 7R32).", "pydefect, finite-size charge corrections, 26 runs: 2 to 3 s each on 4 vCPUs (AMD EPYC), summing to 68 s.", "Its runs, timed or not, include those on the perfect crystal, and any on an element, but not those behind its hull of competing phases."]}}